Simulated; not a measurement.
{"formula": "Cd2Si2As3P", "space_group": "C2", "property": "relaxed structure and formation energy", "method": {"name": "r²SCAN", "program": "dft", "known_error": "On compounds other than oxides and halides in our tests, it missed measured formation enthalpies by 0.06 eV per atom and volumes by 1.6% on average."}, "notes": ["A learned potential took the relaxation's first steps, and DFT finished it. No distortion of lower symmetry was looked for, except any that an order of spins or orbitals brings, so the crystal may be unstable against one.", "The hull is built from a list of measured and predicted phases of these elements, in the same method. Most of those were relaxed by a learned potential and then loosely by DFT, which in a few left the potential's cell as it was.", "A label such as As1 counts that element's sites, in the structure's order.", "Our list of phases has no other structure of this formula, so none was compared.", "The gap in r²SCAN is typically 20 to 30% too narrow, by our tests."], "structure": {"cell": {"a": 12.241, "b": 5.881, "c": 5.842, "beta": 117.92}, "sites": [["Cd", "4c", 0.1211, 0, 0.8629], ["Si", "4c", 0.123, 0.5133, 0.3782], ["As", "2a", 0, 0.3008, 0], ["As", "4c", 0.2497, 0.7608, 0.2889], ["P", "2b", 0, 0.7117, 0.5]], "relaxed_in": "r²SCAN", "before_relaxation": {"source": "a calculated one from the Open Quantum Materials Database", "space_group": "C2", "cell": {"a": 12.365, "b": 5.926, "c": 5.896, "beta": 117.94}, "sites": [["Cd", "4c", 0.1224, 0, 0.866], ["Si", "4c", 0.122, 0.5142, 0.3797], ["As", "2a", 0, 0.3005, 0], ["As", "4c", 0.2499, 0.7586, 0.2899], ["P", "2b", 0, 0.7147, 0.5]]}}, "values": {"formation_energy_eV_per_atom": -0.223, "energy_above_hull_meV_per_atom": 3, "cohesive_energy_eV_per_atom": 3.16, "band_gap_eV": 1.38, "gap_is_direct": true, "least_direct_gap_eV": 1.38, "density_g_per_cm3": 4.8, "volume_Å3_per_atom": 23.22, "magnetic_order": "none", "dimensions_of_bonding": 3, "is_polar": true, "nearest_neighbours_Å": {"Si–P": 2.27, "Si–As": 2.36, "Cd–P": 2.57}, "neighbours": {"Cd": "1 P at 2.57 Å and 3 As (2 at 2.64 and 1 at 2.66 Å) [CdPAs₃ tetrahedron, angles 103 to 120°]", "Si": "1 P at 2.27 Å and 3 As (2 at 2.36 and 1 at 2.37 Å) [SiPAs₃ tetrahedron]", "As1": "2 Si at 2.37 Å (116° apart) and 2 Cd at 2.66 Å", "As2": "2 Si at 2.36 Å (117° apart) and 2 Cd at 2.64 Å", "P": "2 Si at 2.27 Å (118° apart) and 2 Cd at 2.57 Å"}, "shortest_distances_of_other_pairs_Å": {"Cd–Cd": 3.87, "Si–Si": 3.89, "Cd–Si": 3.89}, "lowest_mixture_of_other_formulas": [{"formula": "CdSiAs2", "space_group": "I-42d", "share_of_atoms": 0.75, "formation_energy_eV_per_atom": -0.204, "structure_is_from": "the Materials Project"}, {"formula": "CdSiP2", "space_group": "I-42d", "share_of_atoms": 0.25, "formation_energy_eV_per_atom": -0.29, "structure_is_from": "the Materials Project"}], "energy_above_that_mixture_meV_per_atom": 3}, "notes_on_the_results": {"notes": ["The formation energy is relative to hcp Cd, diamond Si, black As (not its usual form) and black P (measured enthalpies start from red P or else from white P, which lies higher).", "No moments survive from a start with parallel spins.", "The band gap is direct, at Γ."]}, "run_times": {"relaxation_and_ground_state": ["The learned potential PET-MAD, first guess at the structure, which DFT may not use (8 atoms): 9 s on 4 vCPUs (AMD EPYC).", "r²SCAN single point, 2 runs (8 atoms): 19 s (200 k-points) and 31 s (60 k-points, spin-polarised) on 4 vCPUs (Intel Xeon).", "r²SCAN relaxation (8 atoms, 60 k-points, 4 steps): 32 s on 4 vCPUs (Intel Xeon).", "r²SCAN single point with band energies, 2 runs (8 atoms, 60 k-points): 12 s (bands at 15 k-points) and 26 s (bands at 103 k-points) on 4 vCPUs (Intel Xeon).", "Together these used 8.6 vCPU-minutes."]}}